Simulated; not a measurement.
{"formula": "Rb2Pt(H2O2)(CN)4", "space_group": "C2/c", "property": "relaxed structure and formation energy", "method": {"name": "r²SCAN", "program": "dft", "known_error": "On compounds other than oxides and halides in our tests, it missed measured formation enthalpies by 0.06 eV per atom and volumes by 1.6% on average. Its competing phases and elements may have used any of our builds. Put on one zero, their energies agreed within 0.13 meV per atom in nine of ten, but about one magnetic run in fifty ended in another state."}, "notes": ["A learned potential took the relaxation's first steps, and DFT finished it. No distortion of lower symmetry was looked for, except any that an order of spins or orbitals brings, so the crystal may be unstable against one.", "The values with spin–orbit coupling rest on a further run, with no atom moved. All the others leave it out.", "The hull is built from a list of measured and predicted phases of these elements, in the same method. Most of those were relaxed by a learned potential and then loosely by DFT, which in a few left the potential's cell as it was.", "In our tests the cohesive energies of 22 transition metals missed by 0.4 eV per atom on average, and a compound carries its elements' errors in proportion.", "A label such as C1 counts that element's sites, in the structure's order.", "Our list of phases has no other structure of this formula, so none was compared.", "In our tests on compounds of Rh, Ir, Pd, Pt or Au with oxygen or a halogen, the gap in r²SCAN was typically 30 to 50% narrower than HSE06's, which may itself be too wide.", "With spin–orbit coupling a gap in r²SCAN is usually too narrow, so it needn't be nearer the real one than the gap without."], "values": {"formation_energy_eV_per_atom": -0.349, "energy_above_hull_meV_per_atom": 309, "cohesive_energy_eV_per_atom": 4.83, "band_gap_eV": 1.88, "gap_is_direct": true, "least_direct_gap_eV": 1.88, "density_g_per_cm3": 3.34, "volume_Å3_per_atom": 16.71, "magnetic_order": "none", "formation_energy_with_spin_orbit_eV_per_atom": -0.346, "band_gap_with_spin_orbit_eV": 1.73, "least_direct_gap_with_spin_orbit_eV": 1.73, "dimensions_of_bonding": 3, "is_polar": false, "nearest_neighbours_Å": {"O–H": 0.99, "C–N": 1.16, "Pt–C": 1.98, "Rb–O": 2.97}, "neighbours": {"Rb": "2 O at 2.97 Å and 6 N at 3.02 to 3.59 Å [1 more N at 4.21 Å]", "Pt": "4 C at 1.98 Å [PtC₄ square]", "C1 and C2": "1 N at 1.16 Å and 1 Pt at 1.98 Å (N–C–Pt 178 to 179°)", "O": "1 H at 0.99 Å, 1 O at 1.45 Å and 2 Rb at 2.97 Å", "N1": "1 C at 1.16 Å and 3 Rb (1 at 3.02, 1 at 3.53 and 1 at 3.59 Å)", "N2": "1 C at 1.16 Å and 3 Rb (1 at 3.04, 1 at 3.15 and 1 at 3.19 Å)", "H": "1 O at 0.99 Å, facing 1 N at 1.80 Å (O–H···N 167°)"}, "shortest_distances_of_other_pairs_Å": {"Pt–Pt": 3.3, "Rb–C": 3.47}, "lowest_mixture_of_other_formulas": [{"formula": "RbCON", "space_group": "R-3c", "share_of_atoms": 0.533, "formation_energy_eV_per_atom": -1.108, "structure_is_from": "our own calculations"}, {"formula": "C3H6N6", "space_group": "P2_1/c", "share_of_atoms": 0.333, "formation_energy_eV_per_atom": -0.2}, {"formula": "C", "share_of_atoms": 0.067}, {"formula": "Pt", "share_of_atoms": 0.067}], "energy_above_that_mixture_meV_per_atom": 309}, "structure": {"cell": {"a": 13.629, "b": 11.602, "c": 6.606, "beta": 106.33}, "sites": [["Rb", "8f", 0.1714, 0.3552, 0.2102], ["Pt", "4a", 0, 0, 0], ["C", "8f", 0.0508, 0.1605, 0.5252], ["C", "8f", 0.1415, 0.0605, 0.0835], ["O", "8f", 0.0553, 0.4403, 0.7865], ["N", "8f", 0.0785, 0.2558, 0.5372], ["N", "8f", 0.2243, 0.0975, 0.1326], ["H", "8f", 0.0725, 0.38, 0.6963]], "relaxed_in": "r²SCAN", "before_relaxation": {"source": "a calculated one from the Open Quantum Materials Database", "space_group": "C2/c", "cell": {"a": 13.576, "b": 11.465, "c": 6.419, "beta": 106.78}, "sites": [["Rb", "8f", 0.1743, 0.3525, 0.2139], ["Pt", "4a", 0, 0, 0], ["C", "8f", 0.0513, 0.1628, 0.5287], ["C", "8f", 0.1431, 0.0611, 0.0871], ["O", "8f", 0.0562, 0.4489, 0.7871], ["N", "8f", 0.0797, 0.2601, 0.5438], ["N", "8f", 0.2273, 0.0984, 0.1393], ["H", "8f", 0.0727, 0.3865, 0.6921]]}}, "notes_on_the_results": {"notes": ["The formation energy is relative to bcc Rb, fcc Pt, graphite, O₂ molecules, N₂ molecules and H₂ molecules.", "No moments survive from a start with parallel spins.", "The band gap is direct, at Γ."]}, "run_times": {"relaxation_and_ground_state": ["The learned potential PET-MAD, first guess at the structure, which DFT may not use (30 atoms): 20 s on 4 vCPUs (AMD EPYC).", "r²SCAN single point, 2 runs (30 atoms): 10 s (24 k-points, spin-polarised) and 12 s (90 k-points) on 16 vCPUs (AMD EPYC).", "r²SCAN single point (30 atoms, 12 k-points): 13 s on 4 vCPUs (AMD EPYC).", "r²SCAN relaxation (30 atoms, 24 k-points, 7 steps): 13 s on 16 vCPUs (AMD EPYC).", "r²SCAN single point with band energies, 2 runs (30 atoms, 24 k-points): 8 s (bands at 5 k-points) and 14 s (bands at 67 k-points) on 16 vCPUs (AMD EPYC).", "r²SCAN+SOC single point with band energies, 2 runs (30 atoms, 12 k-points): 16 s (bands at 8 k-points) and 17 s (with a search for the band edges over many further k-points) on 16 vCPUs (AMD EPYC).", "Together these used 26 vCPU-minutes."]}}